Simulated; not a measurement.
{"formula": "NaBiO3", "space_group": "R-3", "property": "relaxed structure and ground state", "method": {"name": "r²SCAN+rVV10", "program": "dft", "spin_orbit_shift_from": {"band gap": "r²SCAN+rVV10+SOC", "formation energy": "r²SCAN+rVV10+SOC"}, "in_general": "The crystal is relaxed with density functional theory in a plane-wave PAW code, using r²SCAN+rVV10, with spin. That is r²SCAN, a meta-GGA functional, with the nonlocal rVV10 term for dispersion forces. DFT starts from a learned potential's guess (PET-MAD or PET-OMat) where that lies near the starting structure, and from the starting structure too where the guess goes far. A few collinear magnetic orders are tried wherever a moment survives, and the relaxation keeps the starting symmetry unless such an order lowers it. All this is at 0 K, for perfectly ordered crystals, without zero-point energy, spin–orbit coupling or a Hubbard U."}, "values": {"volume_Å3_per_atom": 14.07, "density_g_per_cm3": 6.61, "formation_energy_eV_per_atom": -1.325, "cohesive_energy_eV_per_atom": 3.77, "band_gap_eV": 1.72, "least_direct_gap_eV": 1.87, "formation_energy_with_spin_orbit_eV_per_atom": -1.237, "band_gap_with_spin_orbit_eV": 1.75, "magnetic_order": "none"}, "structure": {"cell": {"a": 5.57, "c": 15.706}, "sites": [["Na", "6c", 0, 0, 0.139], ["Bi", "6c", 0, 0, 0.3439], ["O", "18f", 0.0176, 0.3864, 0.9246]], "relaxed_in": "r²SCAN+rVV10", "starting_structure": "a measured one from the Crystallography Open Database", "before_relaxation": {"space_group": "R-3", "cell": {"a": 5.567, "c": 15.989}, "sites": [["Na", "6c", 0, 0, 0.1446], ["Bi", "6c", 0, 0, 0.3428], ["O", "18f", 0.0174, 0.3888, 0.9256]]}}, "measured": ["Measured at an unlisted temperature: a = 5.567 Å and c = 15.989 Å (Kumada et al., Materials Research Bulletin 35, 2397, 2000; COD 1526788). The relaxed volume is 1.7% smaller. In the measured cell, the relaxed fractional coordinates put every atom within 0.09 Å of its measured place."], "notes_on_the_results": {"notes": ["Relaxed NaBiO₃: space group R-3, 10 atoms in the primitive cell, 14.07 Å³ per atom, 6.61 g/cm³", "Neighbours: Na has 6 O (3 at 2.33 and 3 at 2.51 Å) [NaO₆ octahedron, angles 70 to 103°]. Bi has 6 O (3 at 2.09 and 3 at 2.15 Å) [BiO₆ octahedron, angles 81 to 98°]. O has 2 Bi at 2.09 and 2.15 Å and 2 Na at 2.33 and 2.51 Å. The shortest Na–Bi distance is 3.22 Å, Bi–Bi 3.23 Å and Na–Na 3.33 Å.", "Formation energy: −1.325 eV per atom, from bcc Na (space group Im-3m), rhombohedral Bi (space group R-3m) and O₂ molecules.", "Magnetism: no moments survive from a start with parallel spins.", "Band gap (r²SCAN+rVV10): 1.72 eV, indirect, from a point near k = (0.53, −0.39, 0.33) to Γ. The least direct gap is 1.87 eV, at Γ. Here k is in the reciprocal axes of the conventional cell.", "Band gap in r²SCAN+rVV10, with spin–orbit coupling: 1.75 eV, against 1.72 eV without it. With it the least direct gap is 1.89 eV.", "In r²SCAN+rVV10 the coupling raises the formation energy by 0.088 eV per atom, to −1.237."]}, "run_times": {"this_calculation": ["r²SCAN+rVV10 single point, 3 runs (10 atoms): from 4 s (50 k-points) to 10 s (320 k-points) on 4 vCPUs (Intel Xeon), summing to 21 s.", "r²SCAN+rVV10 relaxation (10 atoms, 4×4×4 k-mesh, 6 steps): 8 s on 4 vCPUs (Intel Xeon).", "r²SCAN+rVV10 single point with band energies, 2 runs (10 atoms, 4×4×4 k-mesh): 7 s (bands at 41 k-points) and 9 s (bands at 89 k-points) on 4 vCPUs (Intel Xeon).", "r²SCAN+rVV10+SOC single point with band energies (10 atoms, 50 k-points, bands at 11 k-points): 3 s on 16 vCPUs (AMD EPYC).", "Together these used 3.8 vCPU-minutes."]}}